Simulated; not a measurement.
{"step": "H2* → 2 H*", "covered_by": "Si*, 17 in the cell, or 16.5 a nm²", "face": "Ir(111)", "about": "Part of a network of reactions for the thermal atomic layer deposition of Ir on itself. The slab was cut from the crystal at rev-vdW-DF2's lattice (a = 3.859 Å), and is 11.1 Å thick, with its lowest 67% of atoms held. In rev-vdW-DF2's tests of this slab with Cl, CO and an adatom, a finer k-mesh than the energies' moved an energy of adsorption by up to 0.02 eV (1.0%), a wider cell (where the site was the same) by 0.05 eV (2.3%), and more held layers by 0.06 eV (2.9%), where the percentages are of those energies' mean size.", "method": "Plane-wave PAW DFT in our DFT code. rev-vdW-DF2 made the structures and vibrations, from starts that learned potentials proposed, and r²SCAN+rVV10, optB88-vdW and RPBE are single points on those structures. optB88-vdW is close kin to rev-vdW-DF2, so their agreement shows little. RPBE has no dispersion, so it binds large fragments too weakly, to the slab and to each other. A star marks what is adsorbed. Energies are electronic, with no zero-point energy unless they say so. PET-MAD ran with D3 dispersion. The slab is Ir96, with its lowest 64 atoms held, in a cell of 1.03 nm² by 30 Å, with a dipole correction. Its k-mesh is 2×2 shifted for structures and 3×3 shifted for energies, which are extrapolated from a Gaussian smearing of 0.2 eV. Each energy had a search for lower electronic states. rev-vdW-DF2's also tested for a magnet, and the other methods have spin only where it found one. In a bond or a structure the slab's atoms are marked (s) and the layer's (l), and z is from the slab's highest atom under the layer alone. Atoms count as bonded within 1.22 times the sum of their covalent radii plus 0.1 Å, and hollows of different stacking aren't told apart. Wavenumbers are with the slab held still, so by the reduced mass the stretch of a bond to one of its atoms is too low, by up to about half where that atom is much the lighter. The layer is held still too, so the stretch of a heavy atom's bond to one of its light atoms can be several times too low. The layer serves as the surface. Its atoms stay near their places in the lowest arrangement found in which all touch the slab, and none of the slab's moves by over about 1.8 Å. Each energy is taken against that layer alone. Whatever the equation names is added to the whole layer. Whether such a layer would form, or last at a process's temperature, isn't tested here. Each reactant and product is at its lowest found, in a cell of its own with the whole layer. But H2* was sought by landing the free molecule, so a lower form may lie behind a barrier. A path may pass through such a form, and the values still count from the given one.", "the_layer_alone_in_rev-vdW-DF2": {"copies_by_their_bonds": {"Si to 3 Ir": 10, "Si to 2 Ir": 3, "Si to 1 Ir": 2, "no bond to the slab": 1, "Si to 4 Ir": 1}, "contacts_of_bonding_length_between_copies": {"Si–Si": 34}}, "search": "The learned potential PET-MAD began 18 scans and 40 guesses with the bonds half made, and refined the lowest. DFT tried 3 of its lowest paths, and a lower one may exist. Moves between sites are taken to be faster than the step.", "known_errors": ["Against 15 barriers of small molecules on Ru, Rh, Ir and NiAl, derived from measurements (three are those of functionals that match molecular beams, one of them RPBE), the mean absolute error was 0.41 eV (46% of the mean size) in rev-vdW-DF2, 0.50 (55%) in r²SCAN+rVV10, 0.35 (39%) in optB88-vdW and 0.16 (18%) in RPBE. On average rev-vdW-DF2 put the 7 from the gas 0.56 eV (77%) too low, the 5 splittings on the surface 0.29 eV (31%) too low and the 3 recombinations 0.28 eV (22%) too high. In rev-vdW-DF2, 29 differences between them of over 0.2 eV (0.87 on average) were 58% off, and 86% had the right sign. So rev-vdW-DF2 missed our pass mark (0.2 eV and 25%, with differences under 50% off and 85% right in sign). RPBE met it. Trends between faces are barely tested. No measured case had a halogen, a precursor or a large ligand, or was on Mo or a silicide.", "That check is of clean faces. Among spectators only two values were checked, water's binding among O on Ru and CO's barrier to burning among O on Rh (with 0.44 of a layer, against the measured 0.5), and the mean absolute error was 0.18 eV (20% of the mean size) in rev-vdW-DF2, 0.33 (37%) in r²SCAN+rVV10, 0.18 (21%) in optB88-vdW and 0.27 (30%) in RPBE. These are too few for a pass.", "A lower arrangement may exist. A fragment that is no step's reactant has seldom had such a start.", "Of 161 random states and tops on covered faces, a search twice as long from another seed found one lower by over 0.1 eV for 29 (18%), by 1.12 eV at most, and only a higher one for 25. It found one for 1 of the 2 that had none.", "In 14 random cases with no spin in the narrower cells, VASP's r²SCAN+rVV10 gave the saddles' heights over their two ends within 0.008 eV of this program's on average (1.0% of their mean size), and 0.04 eV at worst."], "outcome": "The top is a saddle that was converged on DFT's forces, with a negative curvature along its mode. DFT relaxations from its two sides gave the structures before and after it. Those could stop at 0.05 eV/Å, so either may be a shelf and no true minimum.", "top_above_the_reactants_eV": {"covered": {"rev-vdW-DF2": 0.74, "r²SCAN+rVV10": 0.69, "optB88-vdW": 0.79, "RPBE": 0.83, "range": "0.14 eV, 18% of their mean size (0.10 eV without RPBE)"}, "clean": {"rev-vdW-DF2": 0.06, "r²SCAN+rVV10": 0.0, "optB88-vdW": 0.07, "RPBE": 0.16}}, "top_above_the_free_molecule_eV": {"covered": {"rev-vdW-DF2": 0.63, "r²SCAN+rVV10": 0.69, "optB88-vdW": 0.61, "RPBE": 0.77, "range": "0.16 eV, 24% of their mean size (0.08 eV without RPBE)", "signs": "agree"}, "clean": {"rev-vdW-DF2": 0.01, "r²SCAN+rVV10": -0.06, "optB88-vdW": 0.01, "RPBE": 0.18}}, "top_above_the_products_eV": {"covered": {"rev-vdW-DF2": 1.81, "r²SCAN+rVV10": 2.09, "optB88-vdW": 1.85, "RPBE": 1.85, "range": "0.28 eV, 15% of their mean size (0.28 eV without RPBE)"}, "clean": {"rev-vdW-DF2": 1.01, "r²SCAN+rVV10": 1.19, "optB88-vdW": 0.95, "RPBE": 0.93}}, "reaction_energy_eV": {"covered": {"rev-vdW-DF2": -1.07, "r²SCAN+rVV10": -1.4, "optB88-vdW": -1.06, "RPBE": -1.02, "range": "0.38 eV, 33% of their mean size (0.34 eV without RPBE)", "signs": "agree"}, "clean": {"rev-vdW-DF2": -0.96, "r²SCAN+rVV10": -1.18, "optB88-vdW": -0.88, "RPBE": -0.77}}, "rise_of_the_top_from_the_clean_face_eV": {"rev-vdW-DF2": 0.62, "r²SCAN+rVV10": 0.75, "optB88-vdW": 0.6, "RPBE": 0.58, "range": "0.17 eV, 27% of their mean size (0.15 eV without RPBE)", "signs": "agree"}, "rates": {"about": "By transition-state theory, at kT/h over the highest in free energy of the top and the two sides, with no tunnelling, diffusion or count of equivalent paths. Where two fragments meet, a constant is per site, and is to be multiplied by both coverages. The adsorbate's atoms vibrate harmonically on a rigid slab, with imaginary modes and those under 50 cm⁻¹ raised to that, which understates the entropy of what is loosely bound. They leave out the layer's own vibrations and the entropy of its arrangements.", "°C": [200, 300, 400], "forward": {"rev-vdW-DF2_zero_point_change_to_the_top_eV": -0.04, "rev-vdW-DF2_prefactor_over_the_top_at_300_°C_per_s": "1.8e+10", "log10_rate_constant_per_s": {"rev-vdW-DF2": [3.0, 4.1, 4.9], "r²SCAN+rVV10": [3.5, 4.5, 5.3], "optB88-vdW": [2.4, 3.7, 4.5], "RPBE": [2.0, 3.4, 4.3], "range": [1.5, 1.1, 1.0], "range_without_RPBE": [1.1, 0.8, 0.8]}}, "backward": {"rev-vdW-DF2_zero_point_change_to_the_top_eV": -0.12, "rev-vdW-DF2_prefactor_over_the_top_at_300_°C_per_s": "7.8e+12", "log10_rate_constant_per_s": {"rev-vdW-DF2": [-5.1, -2.0, 0.3], "r²SCAN+rVV10": [-8.2, -4.4, -1.8], "optB88-vdW": [-5.6, -2.3, 0.0], "RPBE": [-5.5, -2.3, 0.0], "range": [3.1, 2.4, 2.1], "range_without_RPBE": [3.1, 2.4, 2.1]}}, "from_the_gas": {"about": "Of an ideal gas that is trapped at every collision, and then either leaves or takes this step, on 15 sites a nm².", "collisions_per_site_and_s_at_10_Pa": [57000.0, 52000.0, 48000.0], "log10_chance_per_collision": {"rev-vdW-DF2": [-8.1, -7.0, -6.2], "r²SCAN+rVV10": [-8.8, -7.5, -6.7], "optB88-vdW": [-7.9, -6.8, -6.0], "RPBE": [-9.5, -8.2, -7.2], "range": [1.6, 1.4, 1.2], "range_without_RPBE": [0.9, 0.7, 0.7]}}}, "in_rev-vdW-DF2": {"apart": {"H2*": "no bond to the slab", "H*": "H to 1 Si"}, "along_the_path": {"before": {"eV_against_the_top_on_the_structures_mesh": -0.73, "parting_H1–H2_Å": 0.75, "bonded": "no bond to the slab"}, "top": {"eV_against_the_top_on_the_structures_mesh": 0.0, "parting_H1–H2_Å": 1.02, "bonded": "H to 1 Si (×2)"}, "after": {"eV_against_the_top_on_the_structures_mesh": -1.41, "parting_H1–H2_Å": 3.9, "bonded": "H to 1 Si (×2)"}}, "at_the_top": {"bonds_to_the_slab_Å": {"H1–Si(l)": [1.84], "H2–Si(l)": [1.81]}, "bader_charge_e": -0.31, "bader_charges_e": {"H1": -0.14, "H2": -0.18}, "work_function_eV": {"the_layer_alone": 4.68, "with_it": 4.66}, "wavenumbers_cm-1": "1139i 383 700 952 973 1154", "structure_Å": "H1 0.00 0.00 3.98; H2 -0.80 0.59 4.22; Si(l) 0.92 -0.82 2.62; Si(l) -2.12 1.38 3.26"}}, "notes": ["On the clean face, the saddle's mode hardly changes the reacting H–H distance, so it's mainly another motion, such as a turn, a slide or an approach to the slab.", "The two faces' tops are bound in unlike ways, so their difference includes a change of path."], "doubts": ["Some of these results are doubtful; see the notes after them."], "notes_on_the_results": {"doubts": ["H2* moves distant atoms of the slab or the layer by up to 0.6 Å, so its energy may include a change of the face itself.", "The layer itself may not last. In rev-vdW-DF2 a structure of it in which a copy rose out of contact with the slab lay 0.70 eV lower, and was set aside.", "The clean face's top has a second imaginary mode, of 129i cm⁻¹, so a lower structure may lie near."]}, "run_times": ["a search for a fragment's layers with the learned potential PET-MAD (114 atoms): 1,962 s on 16 vCPUs (AMD EPYC).", "anneals by molecular dynamics, and relaxations with a learned potential, and not DFT (113 atoms): 117 s on one shared H100.", "relaxations with a learned potential, and not DFT (113 atoms): 1 s on one shared H100.", "rev-vdW-DF2 relaxation of a slab in our DFT code, 5 runs (113 atoms): 107 to 266 s each on 16 vCPUs (AMD EPYC).", "rev-vdW-DF2 single point on a slab in our DFT code, with a search for lower electronic states, 4 runs (113 to 115 atoms): 60 to 903 s each on 16 vCPUs (AMD EPYC, Intel Xeon).", "a search for a fragment's poses with the learned potential PET-MAD (115 atoms): 174 s on 16 vCPUs (AMD EPYC).", "a search for a step's saddles with the learned potential PET-MAD (115 atoms): 1,497 s on 16 vCPUs (AMD EPYC).", "rev-vdW-DF2 search for a saddle and its ends in our DFT code, with the learned potential PET-MAD choosing the steps (115 atoms): 1,330 s on 16 vCPUs (AMD EPYC).", "r²SCAN+rVV10 single point on a slab in our DFT code, with a search for lower electronic states, 2 runs (113 to 115 atoms): 243 to 523 s each on 16 vCPUs (AMD EPYC, Intel Xeon).", "optB88-vdW single point on a slab in our DFT code, with a search for lower electronic states, 2 runs (113 to 115 atoms): 86 to 248 s each on 16 vCPUs (AMD EPYC, Intel Xeon).", "RPBE single point on a slab in our DFT code, with a search for lower electronic states, 2 runs (113 to 115 atoms): 68 to 75 s each on 16 vCPUs (AMD EPYC).", "rev-vdW-DF2 force constants of an adsorbate by finite differences in our DFT code (115 atoms): 352 s on 16 vCPUs (Intel Xeon)."]}